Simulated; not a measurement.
{"formula": "Cs2Cd3Te4", "space_group": "Ibam", "property": "effective masses", "method": {"name": "r²SCAN+rVV10 without spin–orbit coupling or phonons, as the bare bands' conductivity masses, averaged over each edge's carriers at 300 K", "program": "The DFT code and BoltzTraP2 26.3.1", "known_error": "In our tests against HSE06 with spin–orbit coupling, r²SCAN's mean masses were 8% off for the electrons of 12 semiconductors and 13% off for the holes of nine, which were mostly too light."}, "notes": ["A carrier's mass is the harmonic mean over directions.", "The distance to the next band is the least at one k-point, among the states within 0.1 eV of the edge.", "Spin–orbit coupling on its heavy atoms can change the masses markedly.", "The remaining notes are on the crystal's structure and ground state.", "The gap in r²SCAN+rVV10 is typically 20 to 30% too narrow, by our tests.", "With spin–orbit coupling a gap in r²SCAN+rVV10 is usually too narrow, so it needn't be nearer the real one than the gap without."], "caution": "The crystal's structure or ground state is in some doubt; see the notes after the results.", "values": {"electron_mass_mₑ": 0.22, "electron_masses_by_direction_mₑ": {"along c": 0.19, "along a": 0.24, "along b": 0.24}, "electron_density_of_states_mass_mₑ": 0.21, "effective_density_of_conduction_states_at_300_K_per_cm3": 2.5e+18, "conduction_bottom_at": "Γ", "distance_to_the_next_conduction_band_eV": 0.24, "hole_mass_mₑ": 0.77, "hole_masses_by_direction_mₑ": {"along c": 0.34, "along b": 2.0, "along a": 2.2}, "hole_density_of_states_mass_mₑ": 1.1, "effective_density_of_valence_states_at_300_K_per_cm3": 2.8e+19, "valence_top_at": "Γ", "distance_to_the_next_valence_band_eV": 0.03}, "structure": {"cell": {"a": 6.716, "b": 13.124, "c": 15.493}, "sites": [["Cs", "8j", 0.2309, 0.3779, 0], ["Cd", "4a", 0, 0, 0.25], ["Cd", "8g", 0, 0.2719, 0.25], ["Te", "16k", 0.2267, 0.8699, 0.3595]], "relaxed_in": "r²SCAN+rVV10", "starting_structure": "a measured one from the Crystallography Open Database"}, "ground_state": {"method": "r²SCAN+rVV10", "program": "dft", "energy_above_hull_meV_per_atom": 0, "magnetic_order": "none"}, "notes_on_the_results": {"notes": ["The remaining notes are on the crystal's structure and ground state.", "The ground state's band edges weren't searched for again with spin–orbit coupling, so its gap with that may be too wide."]}, "run_times": {"this_property": ["r²SCAN+rVV10 single point with band energies, 6 runs (18 atoms, 24 k-points): from 15 s (bands at 20 k-points) to 70 s (bands at 320 k-points) on 16 vCPUs (AMD EPYC), summing to 5.0 min.", "BoltzTraP2, band interpolation and Boltzmann transport (18 atoms, 6 bands, 561 irreducible k-points): 9 s on 4 vCPUs (AMD EPYC).", "Together these used 81 vCPU-minutes."]}}